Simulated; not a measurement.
{"formula": "Tl2CeP2S7", "space_group": "P2_1/c", "property": "relaxed structure and ground state", "method": {"name": "r²SCAN", "program": "VASP 6.6.1", "in_general": "The crystal is relaxed with density functional theory in VASP, a plane-wave PAW code, using r²SCAN, a meta-GGA functional, with spin. DFT starts from a learned potential's guess (PET-MAD or PET-OMat) where that lies near the starting structure, and from the starting structure too where the guess goes far. A few collinear magnetic orders are tried wherever a moment survives, and the relaxation keeps the starting symmetry unless such an order lowers it. All this is at 0 K, for perfectly ordered crystals, without zero-point energy, spin–orbit coupling, a Hubbard U or long-range dispersion forces. VASP gives the energies, forces and stresses, and our own optimiser moves the atoms and the cell, with the stress corrected for the finite cutoff.", "caveats": ["Spin–orbit coupling, which is left out, may narrow or close this gap. In our tests on 202 insulators with thallium, pooled over methods from PBE and r²SCAN to hybrids and G₀W₀, it took 0.15 eV off the gap in the median, and up to 1.0."]}, "notes": ["r²SCAN leaves the 4f electron of trivalent Ce at the Fermi level, which can make an insulator a metal. A partly filled 4f shell has several states in r²SCAN, and a calculation can end in one that is up to 0.1 eV per atom above the lowest."], "caution": "Some of these results are doubtful; see the notes after them.", "structure": {"cell": {"a": 9.534, "b": 6.766, "c": 20.709, "beta": 108.8}, "sites": [["Tl", "4e", 0.1941, 0.0154, 0.3218], ["Tl", "4e", 0.2414, 0.5254, 0.4891], ["Ce", "4e", 0.3374, 0.0303, 0.6532], ["P", "4e", 0.0264, 0.0087, 0.4519], ["P", "4e", 0.4397, 0.5101, 0.335], ["S", "4e", 0.0571, 0.2417, 0.6003], ["S", "4e", 0.0838, 0.7464, 0.0989], ["S", "4e", 0.2305, 0.0042, 0.7686], ["S", "4e", 0.2484, 0.0265, 0.4827], ["S", "4e", 0.413, 0.0576, 0.2176], ["S", "4e", 0.4621, 0.742, 0.4004], ["S", "4e", 0.4878, 0.2393, 0.8936]], "relaxed_in": "r²SCAN", "starting_structure": "a measured one from the Crystallography Open Database", "before_relaxation": {"space_group": "P2_1/c", "cell": {"a": 9.27, "b": 6.675, "c": 20.486, "beta": 108.41}, "sites": [["Tl", "4e", 0.1752, 0.008, 0.313], ["Tl", "4e", 0.2458, 0.5123, 0.4899], ["Ce", "4e", 0.3383, 0.0226, 0.6518], ["P", "4e", 0.0329, 0.0063, 0.4533], ["P", "4e", 0.4324, 0.5118, 0.3349], ["S", "4e", 0.0519, 0.2447, 0.6005], ["S", "4e", 0.0733, 0.7485, 0.0998], ["S", "4e", 0.2194, 0.0004, 0.7659], ["S", "4e", 0.2609, 0.0204, 0.4885], ["S", "4e", 0.4106, 0.0529, 0.2159], ["S", "4e", 0.4497, 0.7477, 0.3991], ["S", "4e", 0.4736, 0.238, 0.8943]]}}, "values": {"volume_Å3_per_atom": 26.35, "density_g_per_cm3": 4.39, "formation_energy_eV_per_atom": -0.911, "cohesive_energy_eV_per_atom": 3.87, "band_gap_eV": 0.95, "least_direct_gap_eV": 0.95, "magnetic_order": "ferromagnetic", "net_spin_moment_μB_per_formula_unit": 1.0, "largest_atomic_spin_moment_μB": 0.98}, "measured": ["Measured at 175 K: a = 9.270 Å, b = 6.675 Å, c = 20.486 Å and β = 108.41° (McGuire et al., Chemistry of Materials, 2005; COD 4000520). The relaxed volume is 5.1% larger. In the measured cell, the relaxed fractional coordinates put every atom within 0.22 Å of its measured place."], "notes_on_the_results": {"notes": ["Relaxed Tl₂CeP₂S₇: space group P2_1/c, 48 atoms in the primitive cell, 26.35 Å³ per atom, 4.39 g/cm³", "Neighbours: Tl1 has 7 S at 3.15 to 3.73 Å [2 more S at 3.87 to 3.88 Å]. Tl2 has 9 S at 3.26 to 3.83 Å [1 more S at 3.95 Å]. Ce has 8 S at 2.89 to 3.36 Å. P1 has 3 S (1 at 2.01, 1 at 2.02 and 1 at 2.03 Å) and 1 P at 2.21 Å. P2 has 4 S (1 at 2.03, 2 at 2.04 and 1 at 2.06 Å). S1 has 1 P at 2.03 Å, 1 Ce at 2.92 Å and 3 Tl (1 at 3.26, 1 at 3.72 and 1 at 3.83 Å). S2 and S3 have 1 P at 2.02 to 2.03 Å, 1 Ce at 2.89 to 2.98 Å and 2 Tl at 3.47 to 3.73 Å. S4 has 1 P at 2.01 Å, 3 Tl (1 at 3.20, 1 at 3.38 and 1 at 3.39 Å) and 1 Ce at 3.36 Å. S5 has 1 P at 2.06 Å, 2 Ce at 3.01 and 3.07 Å and 1 Tl at 3.46 Å. S6 has 1 P at 2.04 Å, 1 Ce at 2.94 Å and 3 Tl (1 at 3.15, 1 at 3.51 and 1 at 3.53 Å). S7 has 1 P at 2.04 Å, 1 Ce at 2.94 Å and 2 Tl at 3.18 and 3.26 Å. The shortest Ce–P distance is 3.46 Å and Tl–P 3.55 Å.", "Formation energy: −0.911 eV per atom, from hcp Tl (space group P6_3/mmc), fcc Ce (space group Fm-3m), black P (space group Cmce; measured enthalpies usually start from red P or else from white P, which lies higher) and orthorhombic S₈ (space group Fddd).", "Magnetism: undecided, since a doubled cell would be over our limit of 80 atoms, and so no order that alternates from cell to cell was tried. The results here are for the lowest order that was found without doubling the cell, which is ferromagnetic, with a net moment of 1.00 μB per formula unit (μ₀M = 0.037 T). There too, the lowest states are too close to rank with confidence. The moments within atomic spheres, whose radii are about 0.4 of each atom's shortest bond and so grow with it, are Ce 0.98 μB.", "This is the lowest state found from five collinear starts. On the structure relaxed from parallel spins, rougher runs with fewer k-points give the states these energies in meV per Ce, by the share of Ce–Ce pairs that are opposed: all at 5.40 Å and all at 7.45 Å, −0.2; all at 5.40 Å and none at 7.45 Å, −0.2; parallel, 0; none at 5.40 Å and all at 7.45 Å, +0.3. With each relaxed and with the full k-points, the best other state lies 0.2 meV per Ce higher. The list leaves out the state without moments, which lies at +689.", "Band gap (r²SCAN): 0.95 eV, direct, at the zone-boundary point k = (0.5, 0, 0). Both edges belong to the majority spin. The valence bands are as high at a point near k = (0.5, 0.3, 0), to within 0.01 eV. Spin–orbit coupling, which is left out, may narrow or close this gap. In our tests on 202 insulators with thallium, pooled over methods from PBE and r²SCAN to hybrids and G₀W₀, it took 0.15 eV off the gap in the median, and up to 1.0. Here k is in the reciprocal axes of the conventional cell."]}, "run_times": {"this_calculation": ["The learned potential PET-MAD, first guess at the structure, which DFT may not use (48 atoms): 18 s on 4 vCPUs (AMD EPYC).", "VASP, r²SCAN single point, 6 runs (48 atoms, light settings): from 15 min (8 k-points) to 52 min (8 k-points, spin-polarised) on 16 vCPUs, summing to 3.7 h.", "VASP, r²SCAN single point (48 atoms, 32 k-points, spin-polarised): 2.5 h on 32 vCPUs (AMD EPYC).", "The learned potential PET-OMat, finite-difference Hessian to precondition DFT's relaxation, 3 runs (48 atoms): 15 to 21 s each on 4 vCPUs (AMD EPYC), summing to 53 s.", "VASP, r²SCAN relaxation, 3 runs (48 atoms, spin-polarised): from 2.3 h (18 k-points, 6 steps) to 4.9 h (8 k-points, 9 steps) on 32 vCPUs, summing to 11 h.", "VASP, r²SCAN single point with band energies (48 atoms, 18 k-points, bands at 90 k-points, spin-polarised): 2.3 h on 32 vCPUs (Intel Xeon).", "Together these used 566 vCPU-hours."]}}